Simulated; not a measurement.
{"formula": "Ti3CrIn2C2", "space_group": "P3m1", "property": "magnetocrystalline anisotropy and orbital moments", "method": {"name": "r²SCAN with spin–orbit coupling, in the projected form, by second variation, summed by tetrahedra", "program": "dft", "known_error": "On 20 ferromagnetic metals in our tests, given their measured structures and orders, it had the measured easy direction for 16 and the anisotropy constant within a factor of two for 10, but another order can reverse its sign. r²SCAN has no unique form for spins that can tilt. On 60 random magnets with small cells, in the DFT code but with smearing, older PAW data and coarser k-meshes, the spin–orbit part in its multicollinear form, which we trust less, differed from the projected form's by a median of 21%, and had the other sign for 6. In the projected form, second variation came within 10% of self-consistent runs for 56 of the 58 of those that had both."}, "notes": ["The anisotropy is for 0 K, and includes the dipolar energy. We haven't tested the orbital moments against measurements.", "An element's sites are numbered as they come in the structure.", "The remaining notes are on the crystal's structure and ground state.", "r²SCAN puts the magnetic metals Cr, Fe and Co too low in energy beside many of their compounds, so one that has been made can seem unstable, most of all where that element is among its competing phases.", "r²SCAN can give a metal moments that are too large, or that the real one lacks, and can choose the wrong order."], "caution": "The crystal's structure or ground state is in some doubt; see the notes after the results.", "structure": {"cell": {"a": 3.117, "c": 13.912}, "sites": [["Ti", "1a", 0, 0, 0], ["Ti", "1a", 0, 0, 0.3483], ["Ti", "1b", "1/3", "2/3", 0.5084], ["Cr", "1b", "1/3", "2/3", 0.8507], ["In", "1a", 0, 0, 0.6832], ["In", "1b", "1/3", "2/3", 0.174], ["C", "1c", "2/3", "1/3", 0.4282], ["C", "1c", "2/3", "1/3", 0.9176]], "relaxed_in": "r²SCAN", "starting_structure": "a calculated one from the Open Quantum Materials Database"}, "values": {"anisotropy_constant_MJ_per_m3": 0.08, "anisotropy_energy_meV_per_magnetic_atom": 0.059, "easy_axis": "c", "direction_is_clear_of_the_k_point_error": true, "spin_magnetisation_T": 0.19, "orbital_moments_μB": {"spins along c": {"Ti1": -0.003, "Cr": -0.012}, "spins along a": {"Ti1": -0.005, "Cr": -0.016}}}, "ground_state": {"method": "r²SCAN", "program": "dft", "energy_above_hull_meV_per_atom": 70, "magnetic_order": "ferromagnetic", "kind_of_order_is_decided_in_this_method": false}, "notes_on_the_results": {"notes": ["Spin–orbit coupling is added to the collinear state by second variation. In r²SCAN the spin moments within atomic spheres are Ti1 −0.17, Ti3 −0.03, Cr 2.00, In1 −0.03, C2 −0.10 μB.", "The easy axis is c. Spins at right angles to it, along a, cost 0.059 meV per magnetic atom more, so K = 0.080 MJ/m³, to within about 0.021 from the k-points and how they are summed.", "In meV per magnetic atom, the energy along a less that along c is made of +0.124 from spin–orbit coupling in second variation with smearing, +0.001 from removing the smearing and −0.066 from the dipolar fields between the atoms (without a sample's shape). Half the change in each element's spin–orbit energy is Ti +0.016, Cr +0.068, In +0.041, C +0.000. That splits what two elements cause together equally between them, and would add up to the first part if second order were exact.", "Orbital moments are means over a site's atoms, projected on orthogonalised (Löwdin) atomic orbitals, in second variation, and positive where parallel to the atom's spin.", "The anisotropy field 2|K|/M would be 1.06 T and the hardness 1.67, but no field, magnetic hardness or energy product is given as a value where μ₀M is under 0.2 T.", "The dipolar part is summed over the spin density of the run without spin–orbit coupling. It leaves out each atom's field on itself, taking an atom to be all the points that lie nearest to it. With touching spheres as the atoms, it would be −0.060 meV per magnetic atom, in place of −0.066.", "In its projected form, r²SCAN sees the spin density only along the direction that is being tested, so a tilt of the spins away from that direction has no exchange field.", "The finest k-mesh has 11,664 points. The directions' energies are summed on it by tetrahedra, which have no smearing but converge more slowly with the k-mesh. The density, the spin and orbital moments and the elements' shares have a Gaussian smearing of 0.1 eV. The PAW data and the cutoff, of 528 eV, are the defaults of the DFT code.", "The remaining notes are on the crystal's structure and ground state.", "The magnetic order is undecided, since the lowest states are too close to rank with confidence."]}, "run_times": {"this_property": ["r²SCAN single point (8 atoms, 432 k-points, spin-polarised): 48 s on 4 vCPUs (Intel Xeon).", "NumPy and SciPy, dipolar sum over the spin density: 6 s on 4 vCPUs (Intel Xeon).", "r²SCAN single point with force-theorem magnetic anisotropy, continued from the converged state, 2 runs (8 atoms, 432 k-points, spin-polarised): 6.9 min (3,456-point k-mesh for the non-self-consistent bands) and 19 min (11,664-point k-mesh for the non-self-consistent bands) on 4 vCPUs (Intel Xeon).", "Together these used 1.8 vCPU-hours."]}}